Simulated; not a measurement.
{"formula": "WMoSe2S2", "space_group": "P3m1", "property": "lattice thermal conductivity", "of": {"temperature_K": 600}, "method": {"name": "the phonons' Boltzmann equation with three-phonon, four-phonon and isotope scattering, and wave-like tunnelling between branches, on forces from r²SCAN+rVV10", "program": "The DFT code, phono3py 4.13 and FourPhonon 1.3, with our own scripts for the force constants", "known_error": "In our test of r²SCAN+rVV10 near 300 K on 14 crystals of layers or chains, and none of molecules, it was typically a factor of 1.4 from the measured value, and mostly too high."}, "notes": ["W and Mo are ordered here on sites with like surroundings, over which a real sample may mix them at random. The conductivity is the ordered model's. Scattering by disorder is left out, so the disordered alloy's may be several times lower, above all where it mixes unlike masses.", "The conductivity is a mean over directions, for the perfect lattice as it is at 0 K, whether or not that survives to this temperature.", "The force constants were fitted to the forces in 118 randomly displaced supercells, with Born charges found by perturbation theory with r²SCAN.", "Across weak bonds the value is the least sure: in three layered crystals, other random supercells moved it by 11 to 24%, and the ratio of the best direction to the worst by up to 37%.", "The strongest bonds set the cubic forces' share, which says little of a loosely held atom.", "The carriers' medians are weighted by the heat that each mode carries, and that of the free path needn't be the product of the other two. These medians follow whichever modes still carry the heat, so more scattering can raise them.", "The carriers' speed along a direction is only its part that way, and the figures that name no direction are of the mean.", "Branches are counted from the lowest at each wavevector.", "The phonons' mesh has 675 wavevectors, and a listed mode's share of the heat is that of all its equivalent wavevectors together. The modes nearest Γ also stand for the longer waves that the mesh misses, so their shares, and those of the lowest frequencies, depend on the mesh.", "The grains' walls are taken to scatter every phonon. The values by axis within one grain include tunnelling.", "An element's sites are numbered in the order in which the structure lists them.", "Wavevectors q are in the reciprocal axes of the conventional cell.", "The values leave out spin–orbit coupling.", "The remaining notes are on the crystal's structure and ground state.", "With spin–orbit coupling a gap in r²SCAN+rVV10 is usually too narrow, so it needn't be nearer the real one than the gap without."], "caution": "Some of these results are doubtful; see the notes after them.", "structure": {"cell": {"a": 3.234, "c": 25.594}, "sites": [["W", "1a", 0, 0, 0], ["W", "1b", "1/3", "2/3", 0.2505], ["Mo", "1a", 0, 0, 0.5002], ["Mo", "1b", "1/3", "2/3", 0.7497], ["Se", "1a", 0, 0, 0.1845], ["Se", "1a", 0, 0, 0.3165], ["Se", "1a", 0, 0, 0.684], ["Se", "1a", 0, 0, 0.8154], ["S", "1b", "1/3", "2/3", 0.0602], ["S", "1b", "1/3", "2/3", 0.4402], ["S", "1b", "1/3", "2/3", 0.5603], ["S", "1b", "1/3", "2/3", 0.9398]], "relaxed_in": "r²SCAN+rVV10", "starting_structure": "a calculated one from the Alexandria database"}, "values": {"conductivity_W_per_m_K": 27, "conductivity_by_axis_W_per_m_K": {"a": 40, "b": 40, "c": 0.49}, "isotopically_pure_conductivity_W_per_m_K": 29, "conductivity_in_100_nm_grains_W_per_m_K": 14, "conductivity_by_axis_within_one_100_nm_grain_W_per_m_K": {"a": 21, "b": 21, "c": 0.24}, "frequency_below_which_heat_is_carried_in_100_nm_grains_cm-1": {"50%": 101, "90%": 155}, "percent_of_heat_by_the_lowest_three_branches_in_100_nm_grains": 22, "lattice_thermal_diffusivity_mm2_per_s": 13, "isochoric_heat_capacity_MJ_per_m3_K": 2.08, "heat_carriers": {"median_free_path_nm": 88, "median_speed_km_per_s": 2.9, "median_lifetime_ps": 22, "percent_of_heat_capacity_that_carries_half_the_heat": 4.8}, "heat_carriers_along_the_best_direction": {"median_speed_km_per_s": 2.5, "median_lifetime_ps": 21, "percent_of_heat_capacity_that_carries_half_the_heat": 2.9}, "heat_carriers_along_the_worst_direction": {"median_speed_km_per_s": 1.4, "median_lifetime_ps": 61, "percent_of_heat_capacity_that_carries_half_the_heat": 0.03}, "frequency_below_which_heat_is_carried_cm-1": {"50%": 91, "90%": 141}, "percent_of_heat_by_frequency_cm-1": {"0 to 20": 2, "20 to 40": 7, "40 to 60": 17, "60 to 80": 15, "80 to 100": 16, "100 to 120": 20, "120 to 140": 14, "140 to 160": 6, "160 to 180": 2, "over 180": 3}, "percent_of_heat_by_branch": {"1": 7, "2": 7, "3": 7, "4": 8, "5": 6, "6": 9, "7 to 36": 56}, "modes_that_carry_the_most_heat": [{"branch": 12, "at": "q = (1/15, 1/15, 1/3)", "equivalent_wavevectors": 12, "frequency_cm-1": 88, "speed_km_per_s": 5.7, "lifetime_ps": 20, "percent_of_heat": 1.0}, {"branch": 10, "at": "q = (1/15, 2/15, 1/3)", "equivalent_wavevectors": 12, "frequency_cm-1": 104, "speed_km_per_s": 3.8, "lifetime_ps": 34, "percent_of_heat": 1.0}, {"branch": 1, "at": "q = (1/15, 0, 0)", "equivalent_wavevectors": 6, "frequency_cm-1": 14, "speed_km_per_s": 2.1, "lifetime_ps": 92, "percent_of_heat": 1.0}, {"branch": 10, "at": "q = (2/15, 1/15, 0)", "equivalent_wavevectors": 12, "frequency_cm-1": 104, "speed_km_per_s": 3.8, "lifetime_ps": 33, "percent_of_heat": 0.9}, {"branch": 10, "at": "q = (2/15, 1/15, 1/3)", "equivalent_wavevectors": 12, "frequency_cm-1": 104, "speed_km_per_s": 3.8, "lifetime_ps": 32, "percent_of_heat": 0.9}, {"branch": 9, "at": "q = (1/15, 1/15, 1/3)", "equivalent_wavevectors": 12, "frequency_cm-1": 67, "speed_km_per_s": 4.1, "lifetime_ps": 30, "percent_of_heat": 0.9}, {"branch": 8, "at": "q = (1/15, 0, 0)", "equivalent_wavevectors": 6, "frequency_cm-1": 42, "speed_km_per_s": 4.0, "lifetime_ps": 35, "percent_of_heat": 0.9}, {"branch": 10, "at": "q = (1/15, 1/15, 1/3)", "equivalent_wavevectors": 12, "frequency_cm-1": 73, "speed_km_per_s": 4.7, "lifetime_ps": 18, "percent_of_heat": 0.8}], "heat_capacity_weighted_anharmonic_linewidth_percent_of_frequency": 0.48, "cubic_forces_at_classical_thermal_displacements_percent_of_harmonic": 17, "four_phonon_percent_of_heat_carrying_phonons_scattering": 5, "tunnelling_percent_of_conductivity": 0}, "ground_state": {"method": "r²SCAN+rVV10", "program": "dft", "energy_above_hull_meV_per_atom": 29, "magnetic_order": "none"}, "notes_on_the_results": {"notes": ["The conductivity would be 9% higher without four-phonon scattering, and 23% lower in the relaxation-time approximation.", "Our own correction for the longest sound waves, which phono3py's mesh samples poorly, gives 3% of the conductivity.", "By the fitted force constants, the lowest optical mode at Γ is 16 cm⁻¹, moving the atoms mostly perpendicular to c, with 52% of its kinetic energy on Se (14% on Se4 and 14% on Se3), 30% on W (28% on W2) and 17% on Mo (17% on Mo2); and the lowest mode of the waves that double the cell, at A, is 9 cm⁻¹, moving the atoms mostly perpendicular to c, with 55% of its kinetic energy on W (32% on W2 and 23% on W1), 29% on Se (14% on Se1 and 14% on Se2) and 11% on S. Under 40 cm⁻¹ the fit can be off by tens of cm⁻¹, and can hide a weak instability. A mode can be low because its atoms are heavy, so these shares needn't show which atom is held most loosely.", "In its harmonic spectrum, by frozen waves, a mode at Γ or on the zone's boundary is too soft, beside the calculation's noise, to be sure of its frequency or that it's real.", "The remaining notes are on the crystal's structure and ground state.", "The crystal's relaxation moved far from the starting structure.", "At its size, the gap in r²SCAN+rVV10 is typically 20 to 40% too narrow, by our tests, and can be under half the real one."]}, "run_times": {"this_property": ["Drawing of randomly displaced supercells: 2 s on 4 vCPUs (AMD EPYC).", "r²SCAN+rVV10 single point, 122 runs: from 8 s (36 atoms, 10 k-points) to 62 s (60 atoms, 10 k-points) on 16 vCPUs, summing to 44 min.", "r²SCAN DFPT permittivity and Born charges with their ground state (12 atoms, 225 k-points, further k-points of its own for the field's response): 60 s on 16 vCPUs (Intel Xeon).", "phono3py and FourPhonon, phonon Boltzmann transport with three-phonon scattering and randomly sampled four-phonon processes, after a fit of force constants to given forces (12 atoms, 675 three-phonon q-points): 4.7 min on 16 vCPUs (AMD EPYC).", "Together these used 13 vCPU-hours."]}}